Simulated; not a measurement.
{"formula": "Y3Ir2Cu", "space_group": "Pnma", "property": "Bader charges", "method": {"name": "r²SCAN, with Bader's analysis of the density", "program": "our DFT code", "known_error": "In our tests on over 100 crystals, our DFT code's and VASP's mean charges of an element differed by 0.01 e in the median, and by about 0.3 e at most, in perchlorates, where our DFT code's match a calculation with all the electrons."}, "notes": ["Sites are numbered by element in the order of the structure's list, and are given only where an element's atoms differ by 0.05 e or more.", "A Bader charge is not an oxidation state: in a salt it's usually smaller, and in an alloy it also counts how the atoms share the space.", "Our own script averages the atoms' charges, and gives any maximum of the density on a bond between two like atoms of a non-metal or metalloid to those atoms.", "Electrons between the atoms, as in an electride, count as an atom's unless the density has a maximum there.", "The values leave out spin–orbit coupling."], "values": {"mean_charges_e": {"Y": 1.63, "Ir": -2.18, "Cu": -0.53}, "charges_of_unlike_sites_e": {"Ir1": -2.3, "Ir2": -2.06}, "mean_basin_volumes_Å3": {"Y": 16.1, "Ir": 32.2, "Cu": 16.6}}, "structure": {"cell": {"a": 11.281, "b": 4.13, "c": 11.096}, "sites": [["Y", "4c", 0.0496, 0.25, 0.1222], ["Y", "4c", 0.2046, 0.25, 0.8141], ["Y", "4c", 0.3811, 0.25, 0.0652], ["Ir", "4c", 0.3143, 0.25, 0.501], ["Ir", "4c", 0.483, 0.25, 0.811], ["Cu", "4c", 0.129, 0.25, 0.3745]], "relaxed_in": "r²SCAN", "starting_structure": "a calculated one from the Alexandria database"}, "ground_state": {"method": "r²SCAN", "program": "our DFT code", "energy_above_hull_meV_per_atom": 25, "magnetic_order": "none"}, "run_times": {"this_property": ["Our DFT code, r²SCAN single point with Bader charges (24 atoms, 192 k-points): 62 s on 16 vCPUs (Intel Xeon)."]}}